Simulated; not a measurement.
{"formula": "TlTmCdCl6", "space_group": "P-31c", "property": "band gap", "method": {"name": "HSE06, without phonons or spin–orbit coupling, but for the values that name the coupling", "program": "our DFT code"}, "notes": ["Real 4f levels can lie within the gap, and absorb light below it.", "In our tests on five halides of Tl or Pb, HSE06's gap with the coupling was 0.4 to 1.0 eV narrower than the measured one.", "The remaining notes are on the crystal's structure and ground state.", "Tm is calculated as trivalent, with its 4f electrons held in the core, so their moment and levels are left out. Its PAW file is pslibrary's, regenerated with an added f projector that was set by agreement with VASP.", "Tm's empty 4f level may really lie below the conduction band, and narrow the gap.", "The ground state's values with spin–orbit coupling are our DFT code's without it, plus the changes that VASP finds in r²SCAN, since our DFT code can't add it with our PAW files that hold 4f electrons in the core."], "structure": {"cell": {"a": 6.812, "c": 13.372}, "sites": [["Tl", "2b", 0, 0, 0], ["Tm", "2c", "1/3", "2/3", 0.25], ["Cd", "2d", "2/3", "1/3", 0.25], ["Cl", "12i", 0.0036, 0.3781, 0.1375]], "relaxed_in": "r²SCAN+rVV10", "starting_structure": "a calculated one from the Alexandria database"}, "values": {"band_gap_eV": 4.72, "gap_type": "direct", "valence_top_at": "Γ", "conduction_bottom_at": "Γ", "least_direct_gap_eV": 4.72, "band_gap_with_spin_orbit_eV": 4.67, "least_direct_gap_with_spin_orbit_eV": 4.67}, "ground_state": {"method": "r²SCAN+rVV10", "program": "our DFT code", "energy_above_hull_meV_per_atom": 21, "band_gap_eV": 4.07, "band_gap_with_spin_orbit_eV": 4.02, "magnetic_order_without_4f_moments": "none"}, "notes_on_the_results": {"notes": ["The gap with spin–orbit coupling is HSE06's, less the 0.05 eV that the coupling takes from the gap in VASP's r²SCAN on this structure. That is only an estimate. The least direct gap with it is estimated in the same way. The coupling can't be added in our DFT code, since our PAW files with 4f electrons in the core are only scalar-relativistic."], "on_the_method": {"known_error": "In our tests on ten ionic halides to which it gave 4 to 6 eV, HSE06 was 1.1 to 2.6 eV narrower than the measured band gap."}}, "run_times": {"this_property": ["Our DFT code, HSE06 single point with band energies (18 atoms, 12 k-points, bands at 3 k-points): 2.1 min on 16 vCPUs (Intel Xeon)."]}}